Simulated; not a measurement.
{"material": "amorphous Hf₇₉La₂₁ oxide", "nominal_atomic_percent": {"Hf": 27.29, "La": 7.25, "O": 65.46}, "how_its_cells_were_made": "The learned potential PET-MAD-S 1.6 cooled 6 melts of about 100 atoms (starting temperature 4300 to 4500 K) at 94 to 99 K/ps, with its pressure corrected to DFT's, to 45% of their starting temperature, and then to 300 K in a few ps. VASP, in r²SCAN+rVV10 without spin, then relaxed each glass's atoms and volume at 0 K. Springs kept the hot anions from pairing. So fast a quench leaves more disorder than a real glass has, and the composition may really crystallise or unmix.", "cell": "Number 3 of 6. One cell's values scatter about the glass's.", "atoms_in_the_cell": {"Hf": 27, "La": 8, "O": 66}, "structure": {"method": "A learned potential's quench, last relaxed in r²SCAN+rVV10 by our DFT code.", "cubic_cell_side_angstrom": 10.9, "positions_angstrom": {"Hf": [[3.81, 10.43, 2.85], [4.16, 1.16, 5.42], [10.28, 3.36, 9.37], [5.04, 5.96, 0.22], [1.13, 0.86, 3.79], [2.29, 4.25, 10.85], [10.66, 6.63, 7.54], [5.36, 4.3, 5.8], [6.71, 4.59, 2.67], [9.23, 6.42, 3.95], [10.52, 9.42, 8.9], [7.4, 8.1, 9.21], [6.66, 8.91, 5.83], [3.27, 6.29, 7.36], [7.03, 1.56, 3.5], [1.27, 9.17, 5.76], [4.13, 2.57, 8.38], [0.84, 4.53, 5.3], [3.26, 3.54, 3.13], [9.22, 10.46, 4.62], [7.28, 4.32, 9.18], [5.48, 2.26, 0.46], [3.76, 9.98, 8.03], [0.83, 8.85, 2.04], [4.97, 10.03, 10.84], [0.97, 1.32, 7.32], [2.57, 7.76, 10.19]], "La": [[9.78, 6.54, 0.32], [10.2, 3.29, 2.1], [8.68, 3.41, 6.13], [6.98, 0.66, 8.22], [7.09, 8.31, 2.51], [8.89, 0.21, 0.68], [1.73, 0.94, 10.89], [3.87, 6.9, 3.83]], "O": [[4.89, 4.79, 3.76], [3.76, 2.9, 10.39], [1.36, 7.32, 0.82], [0.22, 9.52, 3.99], [7.35, 5.95, 4.22], [5.87, 9.45, 9.11], [6.59, 0.59, 0.03], [7.89, 10.46, 6.2], [8.69, 5.34, 2.17], [6.53, 6.22, 9.64], [4.48, 0.63, 9.16], [5.43, 0.43, 4.04], [0.01, 9.65, 0.17], [1.78, 10.75, 2.08], [6.03, 2.75, 9.29], [1.79, 10.07, 7.53], [10.07, 7.63, 2.47], [8.61, 10.0, 9.19], [2.16, 5.15, 3.96], [0.17, 3.03, 6.7], [5.47, 8.52, 4.28], [3.55, 4.99, 1.39], [4.07, 4.38, 7.61], [4.67, 6.2, 5.99], [1.85, 2.99, 1.5], [9.39, 7.53, 9.03], [4.06, 0.69, 1.0], [5.33, 9.61, 1.84], [10.29, 2.01, 0.06], [5.86, 6.37, 1.97], [1.11, 2.83, 4.1], [2.98, 1.35, 7.16], [10.35, 0.94, 2.73], [2.4, 7.61, 5.87], [1.44, 5.43, 7.13], [1.51, 2.79, 9.16], [8.39, 8.48, 4.6], [6.91, 4.51, 7.17], [10.52, 8.74, 6.92], [3.17, 1.46, 3.47], [2.94, 9.78, 10.13], [7.11, 7.73, 7.27], [0.98, 7.63, 8.93], [7.88, 8.28, 0.33], [6.82, 3.36, 4.5], [7.99, 10.62, 2.95], [3.24, 5.82, 9.77], [3.73, 3.14, 5.17], [9.69, 4.98, 8.02], [8.82, 4.37, 10.42], [4.48, 7.89, 0.1], [10.89, 0.53, 8.79], [5.09, 10.26, 6.58], [10.57, 6.41, 5.53], [9.95, 4.44, 4.29], [5.47, 2.14, 6.75], [8.58, 2.57, 8.45], [8.59, 1.51, 4.76], [0.37, 4.72, 10.72], [7.84, 2.5, 1.94], [2.71, 10.51, 4.89], [0.17, 0.42, 5.66], [2.72, 8.65, 2.79], [5.3, 2.75, 2.4], [3.68, 8.0, 8.3], [6.21, 4.25, 0.45]]}}, "density": {"method": "The volume that VASP's r²SCAN+rVV10 gave after the learned potential's quench.", "known_error": "It was 4% from the measured density (root mean square) in 45 oxide glasses and dense films.", "g_per_cm3": 8.96}, "thermal_conductivity": {"method": "Calculated by the harmonic theory of Allen and Feldman, in r²SCAN+rVV10 without spin, by our plane-wave PAW DFT code. That relaxed the cell's atoms again at its volume, to 0.003 eV/Å, and found its force constants by perturbation theory, at 500 eV and Γ. They were interpolated to 4×4×4 wavevectors, with the long-ranged forces of the Born charges. A mode's diffusivity sums its couplings to the others by the heat flux, and we gave that sum's delta function a Gaussian's standard deviation of 1 meV, which is four spacings of the lower half of the modes. The modes have Bose–Einstein statistics, and the structure is frozen at every temperature. Anharmonicity, the long free paths of sound waves, any electrons' heat and a film's interfaces are left out.", "known_error": "It usually reads low, and it failed its check on films. For about 55 bulk oxide glasses at room temperature, it gave a median 0.8 of the measured value, and 0.65 to 1.1 for eight in ten. About a quarter of those were measured as diffusivities, which we multiplied by our own heat capacities. For 19 oxide and nitride films the median was 0.8 too, but that range was 0.5 to 1.6, and it predicted the changes between one laboratory's films no better than assuming none. In–Zn and In–Ga–Zn oxides read 0.45 to 0.75, and no oxide of Hf or Zr could be checked. Other temperatures are nearly unchecked, and the cold values can be much lower still, as Si₃N₄'s was at 100 K.", "at_300_k_w_per_m_k": 0.865, "along_x_y_and_z_at_300_k_w_per_m_k": [0.815, 0.888, 0.892], "by_temperature_w_per_m_k": {"100 K": 0.448, "150 K": 0.606, "200 K": 0.723, "250 K": 0.806, "300 K": 0.865, "400 K": 0.937, "500 K": 0.976, "600 K": 1.0}}, "dielectric_response": {"method": "Perturbation theory in r²SCAN+rVV10 by our DFT code, on a shifted 2×2×2 mesh, with the ions' part from the harmonic modes at Γ. One soft mode can dominate that part in a cell.", "known_error": "These weren't themselves checked against measurements. In 356 oxide cells both constants were a median 2% above those of a method in VASP, whose static constant erred by about 25% against measured oxides. That one was 1.6 to 1.8 times too high for five of nine films with much La or Zr, and only 0.4 to 0.6 of the four highest measured constants, those of Nb₂O₅, SrTa₂O₆, LaLuO₃ and a bismuth borate.", "electronic_dielectric_constant": 4.46, "static_dielectric_constant": 23.6, "mean_born_charges_e": {"Hf": 4.92, "La": 4.28, "O": -2.53}}, "run_times": ["r²SCAN+rVV10 relaxation, perturbation theory with a field and Allen–Feldman sums in our DFT code (101 atoms): 813 s on 16 vCPUs (AMD EPYC)."]}